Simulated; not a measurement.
{"formula": "MgNiCo3O8", "space_group": "R-3m", "property": "phonon spectrum", "method": {"name": "harmonic phonons by finite displacements in r²SCAN+U", "program": "Our DFT code for the forces and phonopy 4.13 for the interpolation, with our own scripts for the force constants and sums", "known_error": "In our tests of r²SCAN, 11 of 136 crystals with a measured structure had an imaginary mode, and in 7 crystals whose lowest mode was at 20i to 73i cm⁻¹, VASP's lay within 9 cm⁻¹ of it."}, "notes": ["The force constants are from frozen waves at 4 distinct wavevectors, on a superlattice that is at least 11 Å across.", "The LO–TO splitting is from Born charges and ε∞ found by perturbation theory in our DFT code with PBEsol+U, on the crystal as relaxed in PBEsol+U, with a U of 3.32 eV on Co and 6.2 eV on Ni, so the longitudinal modes and the highest frequency are less sure than the rest.", "The optical frequencies at Γ are without the shift of the longitudinal modes.", "The zone's boundary is listed only where a wave doubles the cell.", "The forces are those of its calculated ferrimagnetic order at 0 K.", "The dispersion's lines are in the reciprocal axes of the conventional cell, and run from Γ up to the wave that doubles the primitive cell. A point with * is interpolated, which is least sure for the lowest branches, and can make a real mode imaginary. At ζ = 0 the longitudinal modes have their shift for that direction.", "A negative frequency is an imaginary one.", "Wavevectors q are in the reciprocal axes of the conventional cell.", "The remaining notes are on the crystal's structure and ground state.", "In our tests on oxides, the gap in r²SCAN with a U missed measured ones by 0.5 eV on average, and was about as often too wide as too narrow.", "r²SCAN+U can choose the wrong magnetic order, or give one to a crystal that really has none."], "caution": "Some of these results are doubtful; see the notes after them.", "values": {"has_imaginary_modes": true, "most_imaginary_frequency_cm-1": -113, "most_imaginary_at": "q = (0, 0, 3/2)", "highest_frequency_cm-1": 673, "optical_frequencies_at_gamma_cm-1": [-90, -90, 177, 186, 186, 260, 260, 263, 305, 305, 358, 387, 387, 398, 407, 407, 450, 466, 492, 492, 498, 498, 529, 532, 532, 555, 555, 563, 573, 573, 577, 602, 622, 631, 636, 636], "highest_longitudinal_frequency_at_gamma_cm-1": 667, "frequencies_at_zone_boundary_cm-1": {"q = (0, 0, 3/2)": [-113, -113, 62, 62, 119, 181, 242, 242, 245, 245, 261, 276, 276, 386, 386, 396, 409, 430, 430, 440, 455, 494, 494, 509, 509, 522, 529, 529, 546, 546, 569, 569, 593, 593, 596, 625, 626, 626, 653], "q = (0, 1/2, 1)": [89, 136, 145, 160, 186, 210, 212, 230, 248, 250, 273, 303, 310, 315, 316, 376, 398, 414, 432, 453, 478, 501, 509, 511, 513, 520, 527, 554, 555, 564, 567, 572, 574, 590, 593, 599, 624, 625, 649], "q = (1/2, 0, 1/2)": [104, 138, 138, 144, 177, 178, 184, 229, 244, 257, 292, 301, 302, 318, 321, 378, 400, 430, 435, 435, 468, 502, 509, 512, 515, 525, 529, 530, 548, 568, 570, 572, 581, 588, 588, 592, 618, 643, 673]}, "dispersion_cm-1": {"(ζ, 0, 0)": {"ζ = 0": [-90, -90, 0, 0, 0, 177, 186, 187, 260, 260, 263, 305, 305, 358, 387, 387, 397, 407, 407, 450, 466, 492, 498, 498, 509, 529, 532, 550, 555, 563, 573, 573, 577, 602, 608, 622, 631, 636, 667], "ζ = 3/4*": [84, 95, 123, 124, 152, 172, 200, 212, 242, 253, 274, 288, 303, 339, 364, 367, 402, 430, 431, 438, 465, 495, 505, 505, 519, 520, 534, 537, 545, 548, 572, 579, 590, 598, 607, 608, 616, 631, 657], "ζ = 1*": [-108, -108, 55, 55, 103, 179, 217, 217, 256, 256, 261, 286, 286, 386, 386, 394, 402, 424, 424, 454, 456, 493, 493, 506, 506, 524, 530, 530, 548, 548, 570, 570, 589, 593, 598, 624, 628, 628, 652], "ζ = 3/2": [89, 136, 145, 160, 186, 210, 212, 230, 248, 250, 273, 303, 310, 315, 316, 376, 398, 414, 432, 453, 478, 501, 509, 511, 513, 520, 527, 554, 555, 564, 567, 572, 574, 590, 593, 599, 624, 625, 649]}, "(ζ, ζ, 0)": {"ζ = 0": [-90, -90, 0, 0, 0, 177, 186, 187, 260, 260, 263, 305, 305, 358, 387, 387, 397, 407, 407, 450, 466, 492, 498, 498, 509, 529, 532, 550, 555, 563, 573, 573, 577, 602, 608, 622, 631, 636, 667], "ζ = 1/3*": [110, 140, 151, 184, 187, 193, 202, 221, 223, 255, 267, 268, 304, 313, 377, 393, 398, 402, 436, 463, 465, 490, 506, 512, 519, 521, 529, 537, 553, 560, 566, 581, 585, 592, 594, 594, 625, 628, 650], "ζ = 1/2": [89, 136, 145, 160, 186, 210, 212, 230, 248, 250, 273, 303, 310, 315, 316, 376, 398, 414, 432, 453, 478, 501, 509, 511, 513, 520, 527, 554, 555, 564, 567, 572, 574, 590, 593, 599, 624, 625, 649]}, "(0, 0, ζ)": {"ζ = 0": [-90, -90, 0, 0, 0, 177, 186, 186, 260, 260, 263, 305, 305, 384, 387, 387, 397, 407, 407, 450, 492, 492, 494, 498, 498, 529, 532, 532, 555, 555, 573, 573, 577, 590, 603, 622, 636, 636, 647], "ζ = 3/4*": [-103, -103, 46, 46, 83, 178, 205, 205, 258, 258, 262, 294, 294, 386, 386, 390, 400, 418, 418, 452, 469, 493, 493, 503, 503, 525, 531, 531, 550, 550, 571, 571, 586, 592, 600, 623, 631, 631, 651], "ζ = 3/2": [-113, -113, 62, 62, 119, 181, 242, 242, 245, 245, 261, 276, 276, 386, 386, 396, 409, 430, 430, 440, 455, 494, 494, 509, 509, 522, 529, 529, 546, 546, 569, 569, 593, 593, 596, 625, 626, 626, 653]}}, "density_of_states": {"bin_width_cm-1": 40, "percent_of_modes": [0, 1, 4, 5, 6, 5, 7, 5, 3, 5, 6, 5, 10, 12, 13, 8, 3], "percent_imaginary": 0.4}, "mean_frequency_cm-1": null, "zero_point_energy_meV_per_atom": null, "vibrational_entropy_J_per_K_mol_atoms": null, "isochoric_heat_capacity_J_per_K_mol_atoms": null}, "structure": {"cell": {"a": 5.692, "c": 14.594}, "sites": [["Mg", "3a", 0, 0, 0], ["Ni", "3b", 0, 0, 0.5], ["Co", "9d", 0.5, 0, 0.5], ["O", "6c", 0, 0, 0.2326], ["O", "18h", 0.1538, 0.8462, 0.0988]], "relaxed_in": "r²SCAN+U (U = 2.4 eV on Ni and 2.3 eV on Co)", "starting_structure": "a calculated one from the Materials Project"}, "ground_state": {"method": "r²SCAN+U", "program": "our DFT code", "energy_above_hull_meV_per_atom": 107, "magnetic_order": "ferrimagnetic", "kind_of_order_is_decided_in_this_method": false}, "notes_on_the_results": {"notes": ["There are imaginary modes at 2 of the 4 wavevectors that were calculated. The lowest calculated mode is 113i cm⁻¹ at q = (0, 0, 3/2). It has 100% of its kinetic energy on O, and moves the atoms mostly perpendicular to c. O moves furthest. So the crystal would distort at 0 K, unless zero-point motion prevents it. Heat can make such a structure stable, which harmonic phonons can't show.", "The sums over the modes don't count as values, since they need every mode to be real. With every imaginary mode, which is 0.4% of all, taken as a real one of the same size, the sums over the zone give a mean frequency of 410 cm⁻¹, a zero-point energy of 76.2 meV per atom, and at 298 K an entropy of 15.2 and a heat capacity of 17.8 J/(K·mol of atoms).", "The remaining notes are on the crystal's structure and ground state.", "Another structure of this formula, one from the Materials Project in space group R3m, lies 28 meV per atom below the crystal.", "The magnetic order is undecided, since the lowest states are too close to rank with confidence."]}, "run_times": {"this_property": ["Our DFT code, r²SCAN+U single point (13 atoms, 6×6×6 k-mesh, spin-polarised): 28 s on 4 vCPUs (AMD EPYC).", "Our DFT code, r²SCAN+U single point, 45 runs (spin-polarised): from 41 s (13 atoms, 6×6×6 k-mesh) to 3.1 min (26 atoms, 108 k-points) on 16 vCPUs (AMD EPYC), summing to 86 min.", "Our DFT code, PBEsol+U single point, 6 runs (13 atoms, spin-polarised): from 6 s (50 k-points, light settings) to 26 s (400 k-points) on 4 vCPUs (AMD EPYC), summing to 80 s.", "Our DFT code, PBEsol+U search for the lowest filling of the orbitals, 2 runs (13 atoms, 16 k-points, spin-polarised, light settings): 6 to 28 s each on 4 vCPUs (AMD EPYC).", "Our DFT code, PBEsol+U relaxation (13 atoms, 5×5×5 k-mesh, spin-polarised, 6 steps): 18 s on 4 vCPUs (AMD EPYC).", "Our DFT code, PBEsol+U single point with band energies (13 atoms, 7×7×7 k-mesh, bands at 113 k-points, spin-polarised): 13 s on 16 vCPUs (AMD EPYC).", "Our DFT code, PBEsol+U single point with band energies (13 atoms, 7×7×7 k-mesh, bands at 29 k-points, spin-polarised): 18 s on 4 vCPUs (AMD EPYC).", "Our DFT code, PBEsol+U DFPT permittivity and Born charges with their ground state (13 atoms, 196 k-points, further k-points of its own for the field's response, spin-polarised): 74 s on 16 vCPUs (AMD EPYC).", "phonopy, phonon spectrum and thermal properties from given force constants (13 atoms): 6 s on 4 vCPUs (AMD EPYC).", "phonopy, phonon density of states from given force constants (13 atoms): 4 s on 4 vCPUs (AMD EPYC).", "phonopy, phonon dispersion from given force constants (13 atoms): 2 s on 4 vCPUs (AMD EPYC).", "Together these used 23 vCPU-hours."]}}